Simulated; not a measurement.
{"step": "Si(CH3)(OH)* → SiCH3* + OH*", "face": "Ru(0001)", "about": "Part of a network of reactions for the thermal atomic layer deposition of Ru on itself. The slab was cut from the crystal at rev-vdW-DF2's lattice (a = 2.711, c = 4.276 Å), and is 6.4 Å thick, with its lowest 50% of atoms held. In rev-vdW-DF2's tests of this slab with Cl, CO and an adatom, a finer k-mesh than the energies' moved an energy of adsorption by up to 0.01 eV (0.5%), a wider cell (where the site was the same) by 0.01 eV (0.6%), and more held layers by 0.07 eV (3.3%), where the percentages are of those energies' mean size.", "method": "Plane-wave PAW DFT in our DFT code. rev-vdW-DF2 made the structures and vibrations, from starts that learned potentials proposed, and r²SCAN+rVV10, optB88-vdW and RPBE are single points on those structures. optB88-vdW is close kin to rev-vdW-DF2, so their agreement shows little, and RPBE has no dispersion, so it binds large fragments too weakly. A star marks what is adsorbed. Each fragment is alone in its cell on a clean face, where a film that grows is crowded and rough. Energies are electronic, with no zero-point energy unless they say so. The slab is Ru64, with its lowest 32 atoms held, in a cell of 1.02 nm² by 25 Å, with a dipole correction. Its k-mesh is 2×2 shifted for structures and 3×3 shifted for energies, which are extrapolated from a Gaussian smearing of 0.2 eV. Each energy had a search for lower electronic states. rev-vdW-DF2's also tested for a magnet, and the other methods have spin only where it found one. Wavenumbers are with the slab held still, so by the reduced mass the stretch of a bond to one of its atoms is too low, by up to about half where that atom is much the lighter. Reactants and products are each at their lowest found, and apart, from runs that aren't among those timed here. Atoms count as bonded within 1.22 times the sum of their covalent radii plus 0.1 Å, and hollows of different stacking aren't told apart.", "search": "The learned potential PET-MAD began 18 scans and 40 guesses with the bonds half made, and refined the lowest, which it also tried at 24 other places. Another learned potential climbed from 32 copies of the lowest tops. DFT tried 4 of the lowest paths, and a lower one may exist. Moves between sites and conformers are taken to be faster than the step. One calculator jumped between all these structures, which is the likely cause of any warning on its trajectory's energy.", "known_errors": ["Against 15 barriers of small molecules on Ru, Rh, Ir and NiAl, derived from measurements (three are those of functionals that match molecular beams, one of them RPBE), the mean absolute error was 0.41 eV (46% of the mean size) in rev-vdW-DF2, 0.50 (55%) in r²SCAN+rVV10, 0.35 (39%) in optB88-vdW and 0.16 (18%) in RPBE. On average rev-vdW-DF2 put the 7 from the gas 0.56 eV (77%) too low, the 5 splittings on the surface 0.29 eV (31%) too low and the 3 recombinations 0.28 eV (22%) too high. In rev-vdW-DF2, 29 differences between them of over 0.2 eV (0.87 on average) were 58% off, and 86% had the right sign. So rev-vdW-DF2 missed our pass mark (0.2 eV and 25%, with differences under 50% off and 85% right in sign). RPBE met it. Trends between faces are barely tested. No measured case had a halogen, a precursor or a large ligand, or was on Mo or a silicide.", "A random 162 steps were searched again on PET-MAD alone, about three times as hard and from another seed. In rev-vdW-DF2 its top was over 0.1 eV lower (about 14% of a typical barrier) in 24, and that much higher in 11. Only 10 of the lower ones were converged saddles that lead to the products, and those were at most 0.5 eV lower.", "As a test of the program alone, VASP made r²SCAN+rVV10 single points on the same structures for 1099 steps of smaller fragments without spin. Its barriers differed from our DFT code's by a mean 0.004 eV (0.6% of their mean size), and by at most 0.03."], "outcome": "The top is a saddle that was converged on DFT's forces, with a negative curvature along its mode. DFT relaxations from its two sides gave the structures before and after it. Those could stop at 0.05 eV/Å, so either may be a shelf and no true minimum.", "top_above_the_reactants_eV": {"rev-vdW-DF2": 0.68, "r²SCAN+rVV10": 0.74, "optB88-vdW": 0.72, "RPBE": 0.78, "range": "0.10 eV, 14% of their mean size (0.06 eV without RPBE)"}, "reaction_energy_eV": {"rev-vdW-DF2": 0.18, "r²SCAN+rVV10": 0.16, "optB88-vdW": 0.23, "RPBE": 0.29, "range": "0.13 eV, 60% of their mean size (0.07 eV without RPBE)", "signs": "agree"}, "rates": {"about": "By transition-state theory, at kT/h over the highest in free energy of the top and the two sides, with no tunnelling, diffusion or count of equivalent paths. Where two fragments meet, a constant is per site, and is to be multiplied by both coverages. The adsorbate's atoms vibrate harmonically on a rigid slab, with imaginary modes and those under 50 cm⁻¹ raised to that, which understates the entropy of what is loosely bound.", "°C": [200, 300, 400], "forward": {"rev-vdW-DF2_zero_point_change_to_the_top_eV": -0.04, "rev-vdW-DF2_prefactor_over_the_top_at_300_°C_per_s": "5.8e+12", "log10_rate_constant_per_s": {"rev-vdW-DF2": [5.8, 7.1, 7.9], "r²SCAN+rVV10": [5.2, 6.6, 7.5], "optB88-vdW": [5.5, 6.8, 7.7], "RPBE": [4.8, 6.3, 7.3], "range": [1.0, 0.8, 0.6], "range_without_RPBE": [0.6, 0.5, 0.4]}}, "backward": {"rev-vdW-DF2_zero_point_change_to_the_top_eV": 0.0, "rev-vdW-DF2_prefactor_over_the_top_at_300_°C_per_s": "2.5e+12", "log10_rate_constant_per_s": {"rev-vdW-DF2": [7.0, 8.0, 8.6], "r²SCAN+rVV10": [6.2, 7.3, 8.1], "optB88-vdW": [7.2, 8.1, 8.7], "RPBE": [7.2, 8.1, 8.8], "range": [1.0, 0.8, 0.7], "range_without_RPBE": [1.0, 0.8, 0.6]}}}, "in_rev-vdW-DF2": {"apart": {"Si(CH3)(OH)*": "Si to 3 Ru; O to 1 Ru", "SiCH3*": "Si to 3 Ru", "OH*": "O to 3 Ru"}, "along_the_path": {"before": {"eV_against_the_top_on_the_structures_mesh": -0.69, "parting_Si5–O6_Å": 1.75, "bonded": "Si to 3 Ru; O to 1 Ru"}, "top": {"eV_against_the_top_on_the_structures_mesh": 0.0, "parting_Si5–O6_Å": 2.38, "bonded": "Si to 3 Ru; O to 2 Ru"}, "after": {"eV_against_the_top_on_the_structures_mesh": -0.01, "parting_Si5–O6_Å": 2.73, "bonded": "Si to 3 Ru; O to 2 Ru"}}, "at_the_top": {"bonds_to_the_slab_Å": {"Si5–Ru(s)": [2.34, 2.35, 2.52], "O6–Ru(s)": [2.19, 2.21]}, "own_bonds_Å": {"C1–H2": 1.1, "C1–H3": 1.1, "C1–H4": 1.1, "C1–Si5": 1.87, "O6–H7": 0.98}, "bader_charge_e": 0.15, "bader_charges_e": {"C1": -0.72, "H2": 0.04, "H3": 0.04, "H4": 0.04, "Si5": 1.3, "O6": -1.07, "H7": 0.54}, "work_function_eV": {"clean": 5.3, "with_it": 4.63}, "d_band_centre_of_the_bonded_atoms_when_clean_eV": -1.46, "largest_move_of_a_slab_atom_Å": 0.13, "wavenumbers_cm-1": "87i 77 110 122 164 180 214 287 378 606 673 707 724 744 1208 1390 1391 2945 3027 3039 3500", "structure_Å": "C1 0.00 0.00 3.65; H2 0.42 -0.96 3.98; H3 -1.04 0.07 3.99; H4 0.58 0.82 4.09; Si5 0.04 0.10 1.78; O6 2.41 0.33 1.83; H7 3.13 -0.14 2.30; Ru(s) -1.20 -0.88 0.04; Ru(s) 1.66 -0.84 0.11; Ru(s) 0.22 1.61 0.01; Ru(s) 2.94 1.48 0.05"}}, "run_times": ["a search for a fragment's poses with the learned potential PET-MAD (71 atoms): 464 s on 16 vCPUs (Intel Xeon).", "a search for a step's saddles with the learned potential PET-MAD (71 atoms): 1,450 s on 16 vCPUs (Intel Xeon).", "rev-vdW-DF2 search for a saddle and its ends in our DFT code, with the learned potential PET-MAD choosing the steps, 2 runs (71 atoms): 446 to 858 s each on 16 vCPUs (AMD EPYC).", "rev-vdW-DF2 relaxation of a slab in our DFT code (64 atoms): 29 s on 16 vCPUs (AMD EPYC).", "rev-vdW-DF2 single point on a slab in our DFT code, with a search for lower electronic states, 3 runs (64 to 71 atoms): 18 to 319 s each on 16 vCPUs (AMD EPYC).", "r²SCAN+rVV10 single point on a slab in our DFT code, with a search for lower electronic states, 2 runs (64 to 71 atoms): 115 to 527 s each on 16 vCPUs (AMD EPYC, Intel Xeon).", "optB88-vdW single point on a slab in our DFT code, with a search for lower electronic states, 2 runs (64 to 71 atoms): 35 to 113 s each on 16 vCPUs (AMD EPYC, Intel Xeon).", "RPBE single point on a slab in our DFT code, with a search for lower electronic states, 2 runs (64 to 71 atoms): 31 to 60 s each on 16 vCPUs (AMD EPYC).", "searches for saddles and their ends with a learned potential, and not DFT (71 atoms): 27 s on one shared H100.", "rev-vdW-DF2 force constants of an adsorbate by finite differences in our DFT code, 2 runs (71 atoms): 332 to 585 s each on 16 vCPUs (Intel Xeon)."]}